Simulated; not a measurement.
{"formula": "KIn5S8", "space_group": "C2/m", "property": "lattice thermal conductivity", "of": {"temperature_K": 300}, "method": {"name": "harmonic phonons by finite displacements in r²SCAN", "program": "Our DFT code for the forces and phonopy 4.13 for the interpolation, with our own scripts for the force constants and sums", "known_error": "In our tests of r²SCAN, 11 of 136 crystals with a measured structure had an imaginary mode, and in 7 crystals whose lowest mode was at 20i to 73i cm⁻¹, VASP's lay within 9 cm⁻¹ of it."}, "notes": ["Wavevectors q are in the reciprocal axes of the conventional cell.", "The remaining notes are on the crystal's structure and ground state.", "The gap in r²SCAN is typically 20 to 30% too narrow, by our tests."], "structure": {"cell": {"a": 19.099, "b": 3.878, "c": 9.316, "beta": 103.46}, "sites": [["K", "2a", 0, 0, 0], ["In", "2d", 0, 0.5, 0.5], ["In", "4i", 0.145, 0, 0.4091], ["In", "4i", 0.2129, 0, 0.8379], ["S", "4i", 0.0857, 0, 0.6241], ["S", "4i", 0.2618, 0, 0.3454], ["S", "4i", 0.3355, 0, 0.0251], ["S", "4i", 0.4315, 0, 0.7159]], "relaxed_in": "r²SCAN", "starting_structure": "a calculated one from the Materials Project"}, "values": {"conductivity_W_per_m_K": null}, "ground_state": {"method": "r²SCAN", "program": "our DFT code", "energy_above_hull_meV_per_atom": 0, "magnetic_order": "none"}, "notes_on_the_results": {"notes": ["No conductivity was calculated, since the Boltzmann equation needs every phonon to be real.", "There are imaginary modes at 5 of the 6 wavevectors that were calculated. The lowest calculated mode is 48i cm⁻¹ at q = (1/2, 1/2, 0). It has 97% of its kinetic energy on K, and moves the atoms mostly along a. K moves furthest. So the crystal would distort at 0 K, unless zero-point motion prevents it. Heat can make such a structure stable, which harmonic phonons can't show."]}, "run_times": {"this_property": ["Our DFT code, r²SCAN single point (14 atoms, 80 k-points): 15 s on 4 vCPUs (AMD EPYC).", "Our DFT code, r²SCAN single point, 121 runs: from 9 s (14 atoms, 80 k-points) to 28 s (28 atoms, 40 k-points) on 16 vCPUs (AMD EPYC), summing to 37 min.", "Our DFT code, r²SCAN DFPT permittivity and Born charges with their ground state (14 atoms, 60 k-points, further k-points of its own for the field's response): 50 s on 16 vCPUs (AMD EPYC).", "phonopy, phonon spectrum and thermal properties from given force constants (14 atoms): 4 s on 4 vCPUs (AMD EPYC).", "phonopy, phonon density of states from given force constants (14 atoms): 2 s on 4 vCPUs (AMD EPYC).", "Together these used 10 vCPU-hours."]}}